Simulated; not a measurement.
{"formula": "PtF4", "space_group": "P2/c", "property": "orbital make-up of the electronic states", "method": {"name": "r²SCAN+rVV10, with Löwdin's projections of the states", "program": "our DFT code", "known_error": "In our tests on 61 crystals, our DFT code and VASP agreed within 0.05 eV on a centre and 1 point on a share nine times in ten, but another choice of orbitals often changes a share by 10 to 60% of itself, and typically moves a centre by 0.1 eV, or by 0.3 for an early metal's d and 0.7 for a metal's p."}, "notes": ["Our DFT code projects the states on free atoms' orbitals, made orthogonal by Löwdin's method, and our own script averages over energy, so counts and shares are approximate.", "A shell's centre is the mean energy of the middle 80% of its filled states, over all its element's atoms, and its marks are the means around their 10% and 90% points. Its count includes its share of the bonds, so a formally empty shell has one too.", "What a shell has below the lowest energy that is counted, as in the 2s bands of N, O and F, is left out, so its count can be short.", "Energies are from the valence-band top, and states are counted down to −12 eV. A shell may have gaps between its marks, so its centre is a mean and needn't be a level. Weight in a distant band can pull a mark far out, and the centre too.", "The shares of the highest filled and the lowest empty state are means over any states that are degenerate with them. Those within 0.3 eV can differ, since a flatter band nearby can outweigh that state.", "The rest of the states lies in shells that aren't named, such as most elements' outer s, or in no orbital, as between the atoms. Most metals' empty p shells aren't projected on, so their neighbours' counts and shares take in part of that weight.", "These states are calculated without spin–orbit coupling, which would split Pt 5d.", "The remaining notes are on the crystal's structure and ground state.", "In our tests on compounds of Rh, Ir, Pd, Pt or Au with oxygen or a halogen, the gap in r²SCAN+rVV10 was typically 30 to 50% narrower than HSE06's, which may itself be too wide."], "values": {"filled_shells": {"Pt 5d": {"electrons_per_atom": 7.4, "centre_eV": -3.64, "lower_mark_eV": -7.3, "upper_mark_eV": -0.4}, "F 2p": {"electrons_per_atom": 5.5, "centre_eV": -3.89, "lower_mark_eV": -7.0, "upper_mark_eV": -0.8}}, "shares_within_0.3_eV_of_the_valence_band_top_percent": {"F 2p": 56, "Pt 5d": 42, "the rest": 1}, "shares_within_0.3_eV_of_the_conduction_band_bottom_percent": {"Pt 5d": 57, "F 2p": 37, "the rest": 6}, "shares_of_the_highest_filled_state_percent": {"F 2p": 58, "Pt 5d": 41, "the rest": 1}, "shares_of_the_lowest_empty_state_percent": {"Pt 5d": 59, "F 2p": 35, "the rest": 6}}, "structure": {"cell": {"a": 4.831, "b": 5.434, "c": 5.453, "beta": 111.54}, "sites": [["Pt", "2e", 0, 0.1338, 0.25], ["F", "4g", 0.2374, 0.1225, 0.0232], ["F", "4g", 0.2411, 0.3633, 0.491]], "relaxed_in": "r²SCAN+rVV10", "starting_structure": "a calculated one from the Open Quantum Materials Database"}, "ground_state": {"method": "r²SCAN+rVV10", "program": "our DFT code", "energy_above_hull_meV_per_atom": 70, "magnetic_order": "none"}, "notes_on_the_results": {"notes": ["The remaining notes are on the crystal's structure and ground state.", "The crystal lies 70 meV per atom above another structure of this formula, a measured one (COD 4030430) in space group Fdd2."]}, "run_times": {"this_property": ["Our DFT code, r²SCAN+rVV10 single point with density of states (10 atoms, 150 k-points, 1,430-point k-mesh for the density of states): 16 s on 16 vCPUs (AMD EPYC)."]}}